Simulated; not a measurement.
{"formula": "RbI", "space_group": "Fm-3m", "property": "the electronic permittivity and Born charges in a chosen functional, on the same structure", "method": {"name": "the electrons' response, starting from the crystal as relaxed in r²SCAN+rVV10", "program": "our DFT code", "settings": {"functional": "pbesol"}, "run_in": "PBEsol", "as_run": ["Our DFT code calculated the response to a field by perturbation theory in PBEsol, on the structure from r²SCAN+rVV10."], "by_quantity": ["birefringence: PBEsol, on the structure from r²SCAN+rVV10, of the electrons alone, at long wavelengths; in size", "electronic permittivity: PBEsol, on the structure from r²SCAN+rVV10", "refractive index: PBEsol, on the structure from r²SCAN+rVV10, of the electrons alone, at long wavelengths"], "in_general": "Perturbation theory in the chosen functional, with no U, gives the electrons' response to a uniform field, with local fields and exchange and correlation. The structure and magnetic order stay the ground state's, so a difference between functionals is the electrons' alone. Against about 20 crystals' measurements, the mean permittivity in PBEsol was typically 10% high, in r²SCAN 4% high and in HSE06 2% off, more at narrow gaps. Our DFT code, or in a repeat VASP, gives the permittivity and the Born charges, and our own scripts impose the crystal's symmetry and the charges' sum rule, and take square roots for the indices."}, "notes": ["Our DFT code calculated the response to a field by perturbation theory in PBEsol, on the structure from r²SCAN+rVV10."], "structure": {"cell": {"a": 7.303}, "sites": [["Rb", "4a", 0, 0, 0], ["I", "4b", 0.5, 0.5, 0.5]], "relaxed_in": "r²SCAN+rVV10", "starting_structure": "a measured one from the Crystallography Open Database"}, "values": {"electronic_permittivity_in_PBEsol": 2.86, "refractive_index_in_PBEsol": 1.692, "birefringence_in_PBEsol": 0}, "notes_on_the_results": {"notes": ["Electronic permittivity ε∞, with the ions held: 2.86. Well below the gap and above the vibrations, the mean gives a refractive index of 1.692.", "Born charges in e, as means over directions: Rb +1.16, I −1.16."]}, "run_times": {"this_calculation": ["Our DFT code, PBEsol single point (2 atoms, 5×5×5 k-mesh): 2 s on 4 vCPUs (Intel Xeon).", "Our DFT code, PBEsol DFPT permittivity and Born charges with their ground state (2 atoms, 5×5×5 k-mesh, 6×6×6 k-mesh for the field's response in a reduced basis): 8 s on 4 vCPUs (Intel Xeon).", "Together these used 40 vCPU-seconds."]}}